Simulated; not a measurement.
{"formula": "HfTi2Zn9", "space_group": "R-3m", "property": "magnetic moments under pressure", "method": {"name": "r²SCAN, from cells of slightly less and more volume with the shape and atoms relaxed, at 0 K", "program": "dft", "known_error": "In our tests of r²SCAN on three strongly magnetic metals, the net moment's fall with pressure was within 12% of the measured one in two of them, but three times too small in YFe₂, and in 29 crystals whose d ln m/d ln V was 1 or more, another meta-GGA found no magnetic order in half, and typically differed by a factor of two in the rest."}, "notes": ["The values leave out spin–orbit coupling.", "The remaining notes are on the crystal's structure and ground state.", "r²SCAN can give a metal moments that are too large, or that the real one lacks, and can choose the wrong order."], "structure": {"cell": {"a": 5.042, "c": 24.401}, "sites": [["Hf", "3a", 0, 0, 0], ["Ti", "6c", 0, 0, 0.1453], ["Zn", "3b", 0, 0, 0.5], ["Zn", "6c", 0, 0, 0.3346], ["Zn", "18h", 0.1635, 0.8365, 0.2481]], "relaxed_in": "r²SCAN", "starting_structure": "a calculated one from the Alexandria database"}, "values": {"log_moment_slope_with_log_volume": 0.93, "hydrostatic_bulk_modulus_GPa": 117}, "ground_state": {"method": "r²SCAN", "program": "dft", "energy_above_hull_meV_per_atom": 33, "magnetic_order": "antiferromagnetic"}, "notes_on_the_results": {"notes": ["With 2% less and more volume (steps of 0.02 in ln V), and the shape and atoms relaxed, in the same magnetic order, the pressure changes by +2.46 and −2.24 GPa, which is a bulk modulus of 117 GPa. Each 1% of volume changes a by 0.34% and c by 0.33%.", "The integral of the spin density's size, which is 0.25 μB per atom, changes by −1.82% when squeezed and by +1.89% when stretched, so d ln m/d ln V is 0.93."]}, "run_times": {"this_property": ["r²SCAN relaxation in a fixed cell, 5 runs (24 atoms, 256 k-points, spin-polarised): from 23 s (1 step) to 2.6 min (4 steps) on 16 vCPUs, summing to 6.0 min."]}}